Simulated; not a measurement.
{"formula": "Sr5Fe3F19", "space_group": "Cc", "property": "refractive index and optical absorption", "method": {"name": "r²SCAN+U by independent particles, moved to HSE06's gap, without excitons, local fields, phonons or spin–orbit coupling", "program": "dft", "known_error": "We have no test on magnets, and in our tests on 54 other crystals with direct gaps over 1.2 eV, it missed the refractive index measured below the gap by 3% on average."}, "notes": ["In a magnet one shift for all transitions is crude, and those within an ion's own shell, which colour many such crystals, are missing.", "The onsets share the error of HSE06's gap. In our tests on 44 magnetic insulators of 3d metals, HSE06 missed the measured gap, mostly an edge of absorption, by 0.7 eV on average, and was usually too wide.", "Coordinates of k are in the reciprocal axes of the conventional cell.", "The remaining notes are on the crystal's structure and ground state.", "In our tests on five chlorides and bromides, the gap in r²SCAN with a U was up to 1.5 eV too narrow. We have tested no fluoride, whose gap may be several eV too narrow.", "r²SCAN+U can choose the wrong magnetic order, or give one to a crystal that really has none."], "caution": "The crystal's structure or ground state is in some doubt; see the notes after the results.", "values": {"refractive_index_at_long_wavelengths": 1.52, "electronic_permittivity": 2.31, "refractive_index_at_589_nm": 1.53, "refractive_index_at_589_nm_by_polarisation": {"at 3° from c": 1.52, "along b": 1.54, "nearly perpendicular to the bc plane": 1.54}, "birefringence_at_long_wavelengths": 0.021, "birefringence_at_589_nm": 0.022, "abbe_number": 59, "onset_of_direct_absorption_at_1_per_μm_eV": 5.43, "onset_above_band_gap_eV": 0.55, "onset_of_direct_absorption_at_10_per_μm_eV": 6.46, "direct_absorption_at_589_nm_per_μm": 0, "efficiency_of_an_ideal_solar_cell_0.5_μm_thick_by_direct_absorption_percent": 0.0}, "structure": {"cell": {"a": 16.101, "b": 14.229, "c": 7.323, "beta": 116.89}, "sites": [["Sr", "4a", 0, 0.0269, 0], ["Sr", "4a", 0.0496, 0.271, 0.3566], ["Sr", "4a", 0.2208, 0.4359, 0.054], ["Sr", "4a", 0.2496, 0.0668, 0.5341], ["Sr", "4a", 0.4172, 0.2272, 0.2392], ["Fe", "4a", 0.1499, 0.1715, 0.9342], ["Fe", "4a", 0.3191, 0.3351, 0.6401], ["Fe", "4a", 0.4751, 0.0014, 0.4489], ["F", "4a", 0.0365, 0.384, 0.0677], ["F", "4a", 0.0497, 0.0945, 0.7489], ["F", "4a", 0.0591, 0.2033, 0.0391], ["F", "4a", 0.084, 0.0983, 0.3894], ["F", "4a", 0.0908, 0.4452, 0.5054], ["F", "4a", 0.0919, 0.2728, 0.7398], ["F", "4a", 0.1747, 0.0676, 0.1364], ["F", "4a", 0.2244, 0.2386, 0.559], ["F", "4a", 0.2314, 0.403, 0.3941], ["F", "4a", 0.2383, 0.1033, 0.8705], ["F", "4a", 0.244, 0.2548, 0.1052], ["F", "4a", 0.2696, 0.415, 0.7841], ["F", "4a", 0.3562, 0.063, 0.3506], ["F", "4a", 0.376, 0.3855, 0.2456], ["F", "4a", 0.39, 0.2576, 0.5426], ["F", "4a", 0.4029, 0.4377, 0.6721], ["F", "4a", 0.406, 0.2844, 0.9082], ["F", "4a", 0.4145, 0.1053, 0.7892], ["F", "4a", 0.4711, 0.0564, 0.186]], "relaxed_in": "r²SCAN+U (U = 2.5 eV on Fe)", "starting_structure": "a calculated one from the Materials Project"}, "ground_state": {"method": "r²SCAN+U", "program": "dft", "energy_above_hull_meV_per_atom": 10, "magnetic_order": "antiferromagnetic", "kind_of_order_is_decided_in_this_method": false}, "notes_on_the_results": {"notes": ["Every transition is moved up by 1.35 eV, which makes the least direct gap 4.88 eV, as in HSE06. That is also its band gap.", "The transition across r²SCAN+U's least direct gap, at the zone-boundary point k = (0.5, 0.5, −0.5), is forbidden or nearly so: its Kane energy 2|p|²/m is under 0.01 eV. No transition at that point up to 3.0 eV higher has a mean Kane energy of 1 eV.", "Direct absorption that is under 1 per μm, but can still matter in a thick piece, begins at the least direct gap of 4.88 eV.", "Some polarisation reaches 1 per μm at 5.38 eV, and at 5.63 eV all of them do, a spread of 0.24 eV. The first polarisation lies at 46° from a and the last at 9° from a, 37° apart. In between, the strongest absorption falls back to 0.89 per μm, at 5.60 eV.", "Up to 12 eV, the mean ε₂, smoothed by 0.1 eV, has peaks of 1.3 at 6.8 eV, 0.99 at 7.7 eV and 1.3 at 9.2 eV.", "The remaining notes are on the crystal's structure and ground state.", "The crystal's relaxation began in space group P1 with 54 atoms in the primitive cell, and ended within 0.03 Å of the higher symmetry of space group Cc.", "The magnetic order is undecided, since the lowest states are too close to rank with confidence."]}, "run_times": {"this_property": ["HSE06 single point with band energies (54 atoms, 12 k-points, bands at 6 k-points, spin-polarised): 2.1 min on 32 vCPUs (AMD EPYC).", "r²SCAN+U single point with independent-particle optics (54 atoms, 60 k-points, 471 bands, k·p interpolation between the k-points, spin-polarised): 9.3 min on 16 vCPUs (AMD EPYC).", "r²SCAN+U single point with independent-particle optics (54 atoms, 60 k-points, 1 k-point for the optics, 172 empty bands, spin-polarised): 12 min on 16 vCPUs (AMD EPYC).", "Together these used 6.7 vCPU-hours."]}}